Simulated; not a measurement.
{"formula": "Sr3La4O9", "space_group": "R3", "property": "refractive index and optical absorption", "method": {"name": "r²SCAN by independent particles, moved to HSE06's gap, without excitons, local fields, phonons or spin–orbit coupling", "program": "dft", "known_error": "In our tests on 54 crystals with direct gaps over 1.2 eV, it missed the refractive index measured below the gap by 3% on average, while Abbe numbers were about a quarter too high, and absorption near the edge was often only half the measured."}, "notes": ["r²SCAN misplaces the f levels of La, so the transitions from or to them are unreliable.", "The remaining notes are on the crystal's structure and ground state.", "The gap in r²SCAN is typically 20 to 30% too narrow, by our tests."], "structure": {"cell": {"a": 6.197, "c": 26.864}, "sites": [["Sr", "3a", 0, 0, 0], ["Sr", "3a", 0, 0, 0.1804], ["Sr", "3a", 0, 0, 0.5676], ["La", "3a", 0, 0, 0.3085], ["La", "3a", 0, 0, 0.4365], ["La", "3a", 0, 0, 0.7412], ["La", "3a", 0, 0, 0.8727], ["O", "9b", 0.0002, 0.6186, 0.1522], ["O", "9b", 0.0206, 0.6443, 0.0376], ["O", "9b", 0.0496, 0.3376, 0.9239]], "relaxed_in": "r²SCAN", "starting_structure": "a calculated one from the Alexandria database"}, "values": {"refractive_index_at_long_wavelengths": 1.89, "electronic_permittivity": 3.59, "refractive_index_at_589_nm": 1.93, "refractive_index_at_589_nm_by_polarisation": {"across c": 1.94, "along c": 1.92}, "birefringence_at_long_wavelengths": 0.016, "birefringence_at_589_nm": 0.017, "abbe_number": 36, "onset_of_direct_absorption_at_1_per_μm_eV": 5.18, "onset_above_band_gap_eV": 0.59, "onset_of_direct_absorption_at_10_per_μm_eV": 5.83, "direct_absorption_at_589_nm_per_μm": 0, "efficiency_of_an_ideal_solar_cell_0.5_μm_thick_by_direct_absorption_percent": 0.0}, "ground_state": {"method": "r²SCAN", "program": "dft", "energy_above_hull_meV_per_atom": 113, "magnetic_order": "none"}, "notes_on_the_results": {"notes": ["Every transition is moved up by 1.06 eV, which makes the least direct gap 4.59 eV, as in HSE06. That is also its band gap.", "The transition across r²SCAN's least direct gap, at Γ, is weak: its Kane energy 2|p|²/m is 0.24 eV, as a mean over polarisations (0.00 across c and 0.72 along c). The first transition at that point whose mean Kane energy is 1 eV or more lies 1.89 eV higher.", "Direct absorption that is under 1 per μm, but can still matter in a thick piece, begins at the least direct gap of 4.59 eV.", "Some polarisation reaches 1 per μm at 4.84 eV, and at 5.27 eV all of them do, a spread of 0.43 eV. By axis, it is first reached at 5.27 eV across c and 4.84 eV along c.", "Up to 12 eV, the mean ε₂, smoothed, has a peak of 5.1 at 7.6 eV.", "The onsets share the error of HSE06's gap. In our tests on crystals other than halides to which it gave 4 to 6 eV, HSE06 missed 14 measured band gaps by 0.4 eV on average, nearly always too narrow, and 28 edges of absorption by as much, either way.", "The remaining notes are on the crystal's structure and ground state.", "Another structure of this formula, one from the Materials Project in space group Cc, lies 74 meV per atom below the crystal."]}, "run_times": {"this_property": ["HSE06 single point with band energies (16 atoms, 25 k-points, bands at 4 k-points): 34 s on 16 vCPUs (AMD EPYC).", "r²SCAN single point with independent-particle optics, 2 runs (16 atoms, 81 k-points): 31 s (1 k-point for the optics, 95 empty bands) and 18 min (122 empty bands) on 4 vCPUs (AMD EPYC).", "Together these used 85 vCPU-minutes."]}}